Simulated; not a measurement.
{"formula": "BaSr5Zn6", "space_group": "Cmmm", "property": "optical response and colour of a metal", "method": {"name": "r²SCAN", "program": "dft", "known_error": "In our tests on 21 metals, its reflectance near 633 nm missed the measured one by 4 percentage points in the median, but by 19 to 28 in copper, TiN and AuAl₂, and in an earlier test by 38 in VN."}, "notes": ["The spectrum is that of independent particles, without local fields or spin–orbit coupling. The free electrons' damping isn't calculated, but taken as 0.1 eV. The transitions between bands are smeared by 0.1 eV, and their lifetimes, which would smooth peaks and dips, are left out.", "A reflectance is a flat surface's at normal incidence, and the colour is that of its mirror reflection in daylight. They and ε are means over polarisations. The film is free-standing and has that mean ε, and the sunlight is AM1.5G. The sphere is far smaller than the wavelength, and a value for a range is a mean over photon energy. The dip is the lowest clear local minimum from 390 to 750 nm, and its place is only rough.", "The lowest plasmon is taken as the first energy at which ε₁ rises through zero with an ε₂ under 2, or under 5 if that zero is sharp. The strongest peak of energy loss can lie far higher. Over 8 eV ε₁ often grazes zero, so the plasmon can be many eV wide, and another zero could have counted. Its energy hasn't been tested against measurement."], "structure": {"cell": {"a": 5.556, "b": 16.651, "c": 7.806}, "sites": [["Ba", "2a", 0, 0, 0], ["Sr", "2d", 0, 0, 0.5], ["Sr", "4i", 0, 0.3327, 0], ["Sr", "4j", 0, 0.3341, 0.5], ["Zn", "4l", 0, 0.5, 0.2586], ["Zn", "8n", 0, 0.1694, 0.2548]], "relaxed_in": "r²SCAN", "starting_structure": "a calculated one from the Alexandria database"}, "values": {"unscreened_plasma_energy_of_free_electrons_eV": 4.09, "least_unscreened_plasma_energy_over_polarisations_eV": 4.0, "polarisation_of_plasmon_and_onset": "none, as they are those of the mean ε", "lowest_plasmon_eV": 9.26, "interband_onset_eV": null, "reflectance_percent": {"450 nm": 63, "550 nm": 62, "633 nm": 61, "650 nm": 60}, "permittivity_at_633_nm": {"ε1": -7.3, "ε2": 12}, "dip_in_reflectance": {"wavelength_nm": 690, "reflectance_percent": 59}, "interband_ε2": {"0.5 eV": 65, "0.75 eV": 45, "1 eV": 22, "1.25 eV": 12, "1.5 eV": 9.4, "2 eV": 11, "3 eV": 3.6, "5 eV": 3.9}, "plasmonic_quality_−ε1/ε2_at_633_nm": 0.62, "colour_CIELAB": {"L*": 83, "a*": -1, "b*": 0, "C*": 1}, "sunlight_absorbed_by_an_opaque_piece_percent": 32, "daylight_through_a_10_nm_film_percent": 39, "width_of_hyperbolic_range_eV": 0.0, "absorption_of_a_small_sphere_in_water_um2_per_um3": {"400 to 700 nm": 38, "700 to 1350 nm": 7.2}, "mean_interband_ε2_from_800_to_2500_nm": 28}, "ground_state": {"method": "r²SCAN", "program": "dft", "energy_above_hull_meV_per_atom": 42, "magnetic_order": "none"}, "notes_on_the_results": {"notes": ["The free electrons' plasma energy is 4.09 eV (4.0 along a, 4.1 along b and 4.1 along c). With the transitions between bands, the lowest plasmon lies at 9.26 eV, where the mean ε₁ rises through zero and ε₂, with the free electrons' part, is 0.56.", "Up to 8 eV, the mean ε₂ of the transitions between bands has a local peak of 5.0 at 4.7 eV. It is already over 1 at 0.3 eV, the lowest energy that is looked at, so no onset is given. A clear window, in which it stays under 1 just above the plasmon, is looked for only where the plasmon lies under 5 eV.", "Between 0.5 and 5 eV, a small sphere of it in water absorbs with its most prominent peak at 3.20 eV, where its cross-section for each volume is 102 μm² per μm³ and ε is −2.9 + 3.1i for the polarisation that absorbs most. By 5 eV that cross-section has risen further, to 130. The sphere's plasmon needs ε₁ near −3.5 and a small ε₂."]}, "run_times": {"this_property": ["r²SCAN single point with independent-particle optics (12 atoms, 162 k-points, 195 bands, k·p interpolation between the k-points): 3.1 min on 4 vCPUs (AMD EPYC)."]}}